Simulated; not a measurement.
{"formula": "Mg3(PO4)2", "space_group": "P2_1/c", "property": "Seebeck coefficient against doping and temperature", "of": {"carriers": "electrons"}, "method": {"name": "Boltzmann equation at a constant relaxation time, on HSE06's bands with spin–orbit coupling, as our own script fitted them to its levels and r²SCAN's", "program": "The DFT code and BoltzTraP2 26.3.1", "known_error": "In our only tests with gaps over 1 eV in r²SCAN, on three oxides and TiCoSb, whose gaps reach 2.2 eV, it fell short of all 14 measured coefficients, typically by a third. Our checks add no k-points between the lines that a note describes, so a value can occasionally be off by several times what they show, above all where many bands cross near an edge, as in a supercell."}, "notes": ["Each mass is that of one parabolic band with as many electrons and the same conductivity or Seebeck coefficient.", "The values without an axis are for grains of all orientations side by side. In so low a symmetry the axes are the conductivity's principal ones, which are found anew at each doping and temperature.", "While one sign of carrier conducts, the coefficient depends on how the relaxation time changes with energy, and not on its length. The second set of values has scattering in proportion to the density of states, which in doped crystals missed measurements by more, nearly always falling short, and sometimes had the wrong sign.", "The highest power factor is sought among the dopings of 10¹⁷ to 10²¹ per cm³ that give the coefficient the carriers' own sign, and leave the Fermi level within 0.5 eV of the gap.", "Doping only moves the Fermi level in the static crystal's bands, which is crude at 10²¹ per cm³. Phonon drag and polarons are left out, and whether the crystal can be so doped or so heated isn't calculated.", "The remaining notes are on the crystal's structure and ground state.", "The gap in r²SCAN is typically 20 to 30% too narrow, by our tests."], "caution": "Some of these results are doubtful; see the notes after them.", "values": {"net_doping_per_cm3": [1e+18, 1e+19, 1e+20, 1e+21], "seebeck_coefficient_microvolt_per_K": {"300 K": [-395, -205, -64, null], "600 K": [-485, -290, -118, null], "900 K": [-538, -342, -159, null]}, "seebeck_coefficient_with_scattering_by_density_of_states_microvolt_per_K": {"300 K": [-351, -165, -42, null], "600 K": [-439, -245, -83, null], "900 K": [-491, -295, -118, null]}, "seebeck_coefficient_by_axis_microvolt_per_K": {"best conducting": {"300 K": [-395, -205, -64, null], "600 K": [-485, -290, -118, null], "900 K": [-538, -342, -159, null]}, "second": {"300 K": [-395, -205, -64, null], "600 K": [-485, -290, -118, null], "900 K": [-538, -342, -159, null]}, "third": {"300 K": [-395, -205, -64, null], "600 K": [-485, -290, -118, null], "900 K": [-539, -342, -159, null]}}, "conductivity_over_relaxation_time_1e18_per_ohm_m_s": {"300 K": [0.06, 0.59, 5.8, null], "600 K": [0.058, 0.58, 5.7, null], "900 K": [0.057, 0.57, 5.6, null]}, "conductivity_over_relaxation_time_by_axis_1e18_per_ohm_m_s": {"best conducting": {"300 K": [0.06, 0.6, 5.8, null], "600 K": [0.059, 0.59, 5.8, null], "900 K": [0.058, 0.58, 5.7, null]}, "second": {"300 K": [0.06, 0.6, 5.8, null], "600 K": [0.059, 0.59, 5.7, null], "900 K": [0.058, 0.58, 5.7, null]}, "third": {"300 K": [0.058, 0.58, 5.6, null], "600 K": [0.057, 0.57, 5.6, null], "900 K": [0.056, 0.56, 5.5, null]}}, "fermi_level_above_the_conduction_band_bottom_eV": {"300 K": [-0.05, 0.02, 0.16, null], "600 K": [-0.16, -0.04, 0.15, null], "900 K": [-0.29, -0.11, 0.12, null]}, "conductivity_mass_in_electron_masses": {"300 K": [0.47, 0.47, 0.49, null], "600 K": [0.48, 0.48, 0.5, null], "900 K": [0.49, 0.49, 0.5, null]}, "seebeck_mass_in_electron_masses": {"300 K": [0.47, 0.47, 0.47, null], "600 K": [0.47, 0.47, 0.47, null], "900 K": [0.47, 0.47, 0.48, null]}, "highest_power_factor_over_relaxation_time_1e10_W_per_m_K2_s": {"300 K": 2.9, "600 K": 7.9, "900 K": 14}, "doping_at_that_power_factor_per_cm3": {"300 K": 3e+19, "600 K": 8e+19, "900 K": 1e+20}, "seebeck_coefficient_at_that_power_factor_microvolt_per_K": {"300 K": -129, "600 K": -135, "900 K": -133}, "gap_of_these_bands_eV": 7.3}, "structure": {"cell": {"a": 5.899, "b": 4.735, "c": 10.198, "beta": 90.6}, "sites": [["Mg", "2a", 0, 0, 0], ["Mg", "4e", 0.2614, 0.0121, 0.7228], ["P", "4e", 0.2444, 0.5756, 0.903], ["O", "4e", 0.033, 0.7306, 0.8384], ["O", "4e", 0.2249, 0.2454, 0.3957], ["O", "4e", 0.2437, 0.6876, 0.0445], ["O", "4e", 0.442, 0.6911, 0.8231]], "relaxed_in": "r²SCAN", "starting_structure": "a calculated one from the Materials Project"}, "ground_state": {"method": "r²SCAN", "program": "dft", "energy_above_hull_meV_per_atom": 0, "magnetic_order": "none"}, "notes_on_the_results": {"notes": ["The bands are r²SCAN's, corrected by a fit to HSE06's own levels at 38 k-points. Near the edges the fit misses a point that is left out of it by about 1 meV, on average.", "The bands have a gap of 7.30 eV, against a gap of 6.17 eV in r²SCAN with spin–orbit coupling.", "Within 0.3 eV of their bottom, the conduction bands have minima at Γ (one valley).", "The sums count the calculated bands' states within 1.2 eV of the band edges, with BoltzTraP2's limit on the Fermi function's argument (fd._FD_XMAX) set to 60. For the second set, our script finds the mean squared velocity at each energy in bins of 0.005 meV, on up to eight randomly shifted k-meshes.", "BoltzTraP2 interpolated the bands from 850 k-points that symmetry leaves distinct, and misses further points near the edges by about 1 meV. The crystal's lattice planes lie up to 10.2 Å apart, so each k-point near a band edge was put on a line of 16 across the zone, at right angles to those planes. As a check, the sums were repeated with lines of half as many, and with a Fourier series that is smoother from one line to the next, each time with other random shifts. That changes the given tables of Seebeck coefficients and conductivities by 2% or less, with a coefficient's size taken as at least 86 μV/K and at most 500.", "A null Seebeck coefficient at one doping is where the Fermi level would lie over 0.5 eV beyond the gap, which wasn't calculated."]}, "run_times": {"this_property": ["r²SCAN+SOC single point with band energies, 6 runs (26 atoms, 36 k-points): from 11 s (bands at 8 k-points) to 44 s (bands at 46 k-points) on 16 vCPUs (AMD EPYC), summing to 2.8 min.", "Gaussian-process model of a hybrid's correction to the bands, 3 runs: 1 to 2 s each on 4 vCPUs (AMD EPYC), summing to 5 s.", "HSE06+SOC single point with band energies, 4 runs (26 atoms, 18 k-points, light settings): from 64 s (bands at 6 k-points) to 83 s (bands at 9 k-points) on 32 vCPUs (AMD EPYC), summing to 4.9 min.", "r²SCAN+SOC single point with band energies, 8 runs (26 atoms, 36 k-points): from 42 s to 9.1 min (both of those: bands at 86 k-points) on 16 vCPUs (Intel Xeon), summing to 25 min.", "BoltzTraP2, band interpolation and Boltzmann transport, 3 runs (26 atoms, 14 bands): from 24 s (432 irreducible k-points) to 37 s (850 irreducible k-points) on 4 vCPUs, summing to 94 s.", "BoltzTraP2, band interpolation and search for valleys (26 atoms, 14 bands, 166 irreducible k-points): 4 s on 4 vCPUs (AMD EPYC).", "Together these used 10 vCPU-hours."]}}